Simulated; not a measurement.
{"material": "amorphous Sc₁O₁.₂₉N₀.₁₄ on monolayer MoS₂", "family": "amorphous insulators on monolayer channels", "design": {"channel": "MoS2", "host": "Sc", "guest": null, "share": 0.2, "nitrogen": 0.1}, "what": "one periodic stack of amorphous Sc₁O₁.₂₉N₀.₁₄ and monolayer MoS₂, with two interfaces", "formula": "Mo12Sc49H8N7O67S24", "method": "A stack is periodic, with one perfect trigonal prismatic sheet of 12 formula units between the two faces of a film of the insulator. The film was melted and quenched alone by the learned potential PET-MAD, with every mass set to 25 u, and four hydrogens on each face, which extra anions balance (two H₂O in an oxide). Restraints kept it within 21 Å, the anions apart, and each hydrogen on an anion near its face. That potential, with D3's dispersion, laid the sheet on the film and set the stack's height. Then r²SCAN+rVV10 relaxed its atoms for up to about eight steps at Γ, and r²SCAN at one other k-point lined up the sheet and the film's middle by the potentials at their atoms. The insulator's edges are medians over 6 cells of the glass alone, which PET-MAD quenched and r²SCAN relaxed. They are from PBE0 with 1/ε∞ of exact exchange, in one snapshot of PET-MAD's zero-point and 300 K vibrations. The sheet is cut from the 2H crystal, as r²SCAN+rVV10 relaxes that. Its edges are the free sheet's in HSE06, each moved as spin–orbit coupling moves r²SCAN's. The code is our DFT code, but for the crystal, the spin–orbit shifts and the glass's ε∞, which are VASP's.", "check_against_measurements": {"summary": "This method failed its check, against 20 barriers for holes by photoemission on MoS₂ and WS₂ of one or more layers. A change of insulator was 1.31 eV off (root mean square), where 0.5 was allowed and predicting no change gives 1.28. The values were 1.0 eV off, and the worst, one each of TiO₂ and ZnO, 2.5 eV. Three changes of channel on silica were 0.95 eV off, against 0.57. Six conduction edges by internal photoemission were from 0.4 eV too low to 1.4 eV too high. These figures are from before hydrogen was tethered to the anions in the melt. The channel's gap, which the barrier for electrons subtracts, is unchecked, as are the density, the permittivity and the bonds.", "properties": {}}, "caveats": ["The barriers rest on the dipoles of the film's faces, which the potential and the assumed amount of hydrogen set, and the standard errors leave that out. The potential feels no long-range field, and nothing keeps a film unpolarised. So a stack's barriers are for the film's middle, between faces whose own can differ by 2 eV. An insulator that is grown on a sheet may meet it quite differently, and its screening of the sheet's gap isn't included.", "A stack has a gap if r²SCAN gives it over 0.3 eV at its one k-point. The others are averaged in, and the mean is unsound if they are the majority.", "By our own rule, a cell is partly crystallised if its cations' strongest Bragg peak is over half a perfect crystal's. Glassy ones have 0.15 to 0.4 of it, and some lie between.", "The hybrid's gaps of these glasses can miss those of real films by about 2 eV either way. Silica's is 9.9 eV against a measured 8.9 (Afanas'ev and Stesmans, 2000).", "The quick quench leaves defects in some films, such as molecules of water, or silicon with under four anions."], "this_stack": {"electron_barrier_ev": 2.502, "hole_barrier_ev": 0.465, "r2scan_gap_at_one_k_point_ev": 1.617}, "mean_of_all_stacks": {"electron_barrier_ev": 2.758, "hole_barrier_ev": 0.209, "percent_with_a_gap": 100.0}, "partly_crystallised": false, "strongest_bragg_peak_of_the_cations": 0.253, "closest_pair_across_without_hydrogen": {"atoms": "S–O", "angstrom": 2.97}, "hydrogens_on_no_anion": 0, "oxygens_with_two_or_more_hydrogens": 0, "quench_ps": 14.1, "structure_from_learned_potential": {"lattice_angstrom": [[11.0, 0.0, 0.0], [-5.5, 9.526, 0.0], [0.0, 0.0, 23.493]], "sites_fractional": [["Mo", 0.1938, 0.6522, 0.0553], ["S", 0.8637, 0.3202, 0.9894], ["S", 0.8594, 0.3194, 0.1217], ["Mo", 0.3613, 0.9874, 0.054], ["S", 0.0286, 0.6519, 0.9893], ["S", 0.0272, 0.6534, 0.1212], ["Mo", 0.1936, 0.1528, 0.055], ["S", 0.8613, 0.8227, 0.9892], ["S", 0.8597, 0.8186, 0.1206], ["Mo", 0.3602, 0.4846, 0.0549], ["S", 0.0264, 0.1541, 0.9896], ["S", 0.0267, 0.1518, 0.1219], ["Mo", 0.5289, 0.82, 0.0534], ["S", 0.1911, 0.4832, 0.9909], ["S", 0.1948, 0.4866, 0.122], ["Mo", 0.5277, 0.3192, 0.0539], ["S", 0.1938, 0.9864, 0.9888], ["S", 0.1941, 0.986, 0.1207], ["Mo", 0.6958, 0.6525, 0.0535], ["S", 0.3602, 0.3189, 0.9879], ["S", 0.362, 0.3196, 0.1208], ["Mo", 0.86, 0.9866, 0.0551], ["S", 0.5263, 0.6502, 0.9879], ["S", 0.5299, 0.6533, 0.1193], ["Mo", 0.6942, 0.1528, 0.0543], ["S", 0.3607, 0.819, 0.988], ["S", 0.3626, 0.8213, 0.1198], ["Mo", 0.8615, 0.4859, 0.055], ["S", 0.5278, 0.1531, 0.9876], ["S", 0.5273, 0.1539, 0.1204], ["Mo", 0.0268, 0.8192, 0.0546], ["S", 0.6962, 0.4846, 0.9881], ["S", 0.6936, 0.4862, 0.12], ["Mo", 0.0266, 0.3188, 0.0565], ["S", 0.6948, 0.9869, 0.9875], ["S", 0.6928, 0.9857, 0.1206], ["O", 0.1058, 0.0641, 0.8703], ["Sc", 0.4332, 0.6554, 0.4352], ["Sc", 0.3911, 0.6372, 0.5676], ["Sc", 0.2427, 0.259, 0.3733], ["O", 0.1319, 0.7923, 0.4127], ["Sc", 0.6552, 0.5198, 0.3744], ["N", 0.2854, 0.5852, 0.8672], ["O", 0.4589, 0.3262, 0.3684], ["O", 0.0265, 0.0733, 0.355], ["O", 0.0604, 0.9096, 0.652], ["Sc", 0.7878, 0.8537, 0.5081], ["O", 0.8613, 0.9262, 0.798], ["O", 0.3866, 0.8332, 0.4446], ["Sc", 0.7845, 0.1185, 0.5717], ["N", 0.5986, 0.3909, 0.5824], ["Sc", 0.1855, 0.3686, 0.517], ["O", 0.756, 0.7472, 0.6805], ["O", 0.4914, 0.9423, 0.7897], ["Sc", 0.4746, 0.3424, 0.7856], ["O", 0.3916, 0.4428, 0.5314], ["O", 0.157, 0.1537, 0.5469], ["O", 0.6942, 0.042, 0.6513], ["Sc", 0.3165, 0.8333, 0.3623], ["O", 0.1758, 0.6056, 0.3396], ["Sc", 0.0396, 0.9072, 0.3776], ["O", 0.6163, 0.6315, 0.4353], ["Sc", 0.1871, 0.025, 0.4929], ["O", 0.4019, 0.1725, 0.5025], ["O", 0.1728, 0.3461, 0.3093], ["Sc", 0.3929, 0.804, 0.7139], ["O", 0.5797, 0.4746, 0.8537], ["Sc", 0.6549, 0.846, 0.6404], ["Sc", 0.859, 0.1857, 0.6974], ["N", 0.2458, 0.5607, 0.4819], ["O", 0.2418, 0.0802, 0.4087], ["O", 0.789, 0.4455, 0.3572], ["Sc", 0.96, 0.4455, 0.5945], ["O", 0.8629, 0.7189, 0.36], ["O", 0.4078, 0.4962, 0.7862], ["O", 0.5691, 0.4489, 0.6992], ["O", 0.5752, 0.7975, 0.7248], ["Sc", 0.5893, 0.285, 0.6667], ["N", 0.1977, 0.8711, 0.5417], ["O", 0.2292, 0.8587, 0.8685], ["O", 0.8227, 0.3063, 0.5351], ["O", 0.629, 0.1609, 0.4396], ["Sc", 0.7495, 0.4548, 0.8576], ["O", 0.3058, 0.9068, 0.6763], ["O", 0.5337, 0.6233, 0.6203], ["Sc", 0.3645, 0.7948, 0.849], ["O", 0.1153, 0.2689, 0.4411], ["O", 0.9718, 0.2353, 0.6169], ["Sc", 0.593, 0.1569, 0.8025], ["O", 0.4572, 0.7483, 0.3518], ["Sc", 0.0566, 0.1303, 0.7944], ["O", 0.5703, 0.0512, 0.5481], ["O", 0.4094, 0.1374, 0.6244], ["Sc", 0.5853, 0.9665, 0.4714], ["O", 0.3267, 0.479, 0.3864], ["O", 0.2394, 0.2433, 0.6515], ["O", 0.7058, 0.3715, 0.775], ["O", 0.7722, 0.1301, 0.7791], ["O", 0.8853, 0.2498, 0.3845], ["Sc", 0.6111, 0.2513, 0.5246], ["N", 0.0229, 0.3797, 0.7285], ["Sc", 0.3678, 0.2674, 0.5775], ["O", 0.6932, 0.9799, 0.2889], ["Sc", 0.1201, 0.4422, 0.3985], ["Sc", 0.3338, 0.5681, 0.3058], ["Sc", 0.8945, 0.478, 0.7304], ["O", 0.0781, 0.2961, 0.8334], ["Sc", 0.1639, 0.3819, 0.6653], ["N", 0.8818, 0.6832, 0.874], ["Sc", 0.918, 0.8606, 0.73], ["Sc", 0.6896, 0.579, 0.6282], ["Sc", 0.6606, 0.821, 0.3318], ["N", 0.2183, 0.7055, 0.7672], ["O", 0.9826, 0.6132, 0.6489], ["O", 0.9588, 0.5001, 0.8251], ["Sc", 0.4741, 0.5804, 0.8655], ["O", 0.47, 0.0361, 0.35], ["Sc", 0.6065, 0.5239, 0.5081], ["Sc", 0.2045, 0.5058, 0.7832], ["O", 0.7305, 0.2613, 0.8712], ["Sc", 0.2748, 0.0883, 0.7001], ["O", 0.4527, 0.1871, 0.8446], ["Sc", 0.9893, 0.6272, 0.3573], ["O", 0.3741, 0.6419, 0.2311], ["O", 0.833, 0.9461, 0.5877], ["O", 0.4347, 0.8004, 0.6194], ["O", 0.2606, 0.1985, 0.7722], ["O", 0.9691, 0.9343, 0.4613], ["O", 0.1417, 0.8381, 0.3118], ["Sc", 0.3781, 0.9487, 0.5928], ["Sc", 0.0578, 0.7136, 0.824], ["Sc", 0.0343, 0.0754, 0.6217], ["O", 0.5766, 0.6016, 0.3065], ["O", 0.6611, 0.411, 0.4608], ["Sc", 0.5017, 0.5888, 0.7127], ["Sc", 0.9235, 0.0997, 0.4196], ["Sc", 0.9034, 0.2986, 0.8294], ["O", 0.7884, 0.685, 0.5515], ["O", 0.0042, 0.5242, 0.4289], ["Sc", 0.8118, 0.3616, 0.4301], ["O", 0.0019, 0.5939, 0.5388], ["O", 0.9763, 0.0784, 0.7069], ["Sc", 0.2587, 0.0412, 0.8363], ["Sc", 0.6738, 0.9138, 0.7949], ["Sc", 0.0057, 0.7495, 0.5802], ["O", 0.312, 0.5648, 0.6999], ["O", 0.7009, 0.9532, 0.3988], ["O", 0.1368, 0.931, 0.7636], ["O", 0.5614, 0.7724, 0.5127], ["O", 0.7927, 0.3347, 0.6635], ["Sc", 0.6809, 0.0956, 0.347], ["O", 0.1765, 0.4805, 0.5915], ["Sc", 0.1162, 0.7721, 0.7043], ["Sc", 0.1622, 0.6973, 0.4813], ["O", 0.8, 0.0468, 0.4951], ["O", 0.9321, 0.6789, 0.7519], ["Sc", 0.4536, 0.1687, 0.4084], ["O", 0.4711, 0.1715, 0.7333], ["O", 0.5592, 0.7835, 0.8552], ["H", 0.1446, 0.8541, 0.2715], ["H", 0.5934, 0.5819, 0.2682], ["H", 0.4092, 0.7178, 0.2038], ["H", 0.0972, 0.2841, 0.2847], ["H", 0.8396, 0.7419, 0.86], ["H", 0.2034, 0.5207, 0.8926], ["H", 0.912, 0.7157, 0.9145], ["H", 0.1037, 0.1153, 0.9032]]}, "structure_after_r2scan": {"lattice_angstrom": [[11.0, 0.0, 0.0], [-5.5, 9.526, 0.0], [0.0, 0.0, 23.493]], "sites_fractional": [["Mo", 0.209, 0.6474, 0.061], ["S", 0.8767, 0.3138, 0.9949], ["S", 0.8729, 0.3136, 0.128], ["Mo", 0.3748, 0.981, 0.0598], ["S", 0.0428, 0.6469, 0.9945], ["S", 0.0419, 0.6475, 0.1274], ["Mo", 0.2078, 0.1472, 0.0616], ["S", 0.8751, 0.8176, 0.9951], ["S", 0.8734, 0.8123, 0.1273], ["Mo", 0.3742, 0.4799, 0.0611], ["S", 0.0409, 0.1486, 0.9959], ["S", 0.0413, 0.1468, 0.1287], ["Mo", 0.5415, 0.8141, 0.0596], ["S", 0.2061, 0.4783, 0.9957], ["S", 0.2094, 0.4818, 0.1284], ["Mo", 0.5411, 0.3132, 0.06], ["S", 0.2073, 0.9817, 0.9942], ["S", 0.2086, 0.9799, 0.1272], ["Mo", 0.7083, 0.6468, 0.0595], ["S", 0.3729, 0.3128, 0.9941], ["S", 0.3759, 0.314, 0.1274], ["Mo", 0.8739, 0.9811, 0.0618], ["S", 0.5396, 0.645, 0.993], ["S", 0.5429, 0.6479, 0.1261], ["Mo", 0.7075, 0.1471, 0.0606], ["S", 0.3744, 0.8136, 0.9931], ["S", 0.376, 0.8159, 0.1261], ["Mo", 0.8753, 0.4803, 0.0608], ["S", 0.5417, 0.1471, 0.9932], ["S", 0.5405, 0.147, 0.1268], ["Mo", 0.0414, 0.8142, 0.0607], ["S", 0.7091, 0.4789, 0.9934], ["S", 0.7076, 0.4805, 0.1264], ["Mo", 0.0414, 0.3144, 0.0626], ["S", 0.7093, 0.9819, 0.9939], ["S", 0.7058, 0.9799, 0.1273], ["O", 0.1049, 0.0636, 0.8703], ["Sc", 0.4256, 0.6556, 0.4327], ["Sc", 0.3869, 0.6379, 0.5664], ["Sc", 0.2364, 0.2619, 0.3691], ["O", 0.1266, 0.7955, 0.4095], ["Sc", 0.6474, 0.5206, 0.3717], ["N", 0.2828, 0.5828, 0.8686], ["O", 0.4534, 0.3291, 0.3659], ["O", 0.0221, 0.0782, 0.352], ["O", 0.0563, 0.9107, 0.6513], ["Sc", 0.7814, 0.855, 0.5054], ["O", 0.859, 0.9275, 0.7966], ["O", 0.3792, 0.8317, 0.4422], ["Sc", 0.7792, 0.1195, 0.5695], ["N", 0.5934, 0.3922, 0.5799], ["Sc", 0.1789, 0.3669, 0.5159], ["O", 0.7515, 0.7479, 0.6791], ["O", 0.4896, 0.9434, 0.7883], ["Sc", 0.4763, 0.3455, 0.785], ["O", 0.3864, 0.4458, 0.5297], ["O", 0.1511, 0.1566, 0.5449], ["O", 0.6896, 0.0433, 0.6498], ["Sc", 0.3107, 0.8341, 0.3599], ["O", 0.1665, 0.6023, 0.3369], ["Sc", 0.0342, 0.9102, 0.3746], ["O", 0.6085, 0.6325, 0.4324], ["Sc", 0.1812, 0.0286, 0.49], ["O", 0.3959, 0.175, 0.5002], ["O", 0.1867, 0.3439, 0.2972], ["Sc", 0.3919, 0.8083, 0.7128], ["O", 0.5768, 0.4729, 0.8561], ["Sc", 0.6503, 0.8467, 0.6385], ["Sc", 0.8542, 0.1866, 0.6961], ["N", 0.236, 0.5588, 0.4785], ["O", 0.2359, 0.0828, 0.4056], ["O", 0.7824, 0.4478, 0.3537], ["Sc", 0.9546, 0.4472, 0.5928], ["O", 0.8567, 0.7224, 0.3575], ["O", 0.411, 0.5004, 0.7855], ["O", 0.5695, 0.4502, 0.6975], ["O", 0.5728, 0.7987, 0.7234], ["Sc", 0.5843, 0.2847, 0.6637], ["N", 0.1914, 0.8743, 0.5399], ["O", 0.2268, 0.8588, 0.8681], ["O", 0.8175, 0.3073, 0.5342], ["O", 0.6223, 0.162, 0.4374], ["Sc", 0.7487, 0.4545, 0.859], ["O", 0.3021, 0.9082, 0.6753], ["O", 0.5301, 0.6245, 0.6185], ["Sc", 0.3574, 0.792, 0.8458], ["O", 0.109, 0.2714, 0.4388], ["O", 0.9674, 0.2365, 0.6157], ["Sc", 0.5913, 0.1578, 0.8012], ["O", 0.4483, 0.7473, 0.3493], ["Sc", 0.0545, 0.1294, 0.7934], ["O", 0.5651, 0.053, 0.5462], ["O", 0.4025, 0.1377, 0.6228], ["Sc", 0.5779, 0.9668, 0.4692], ["O", 0.3164, 0.4789, 0.3825], ["O", 0.2345, 0.2438, 0.6498], ["O", 0.7017, 0.3739, 0.7761], ["O", 0.769, 0.1319, 0.7775], ["O", 0.8775, 0.2506, 0.3822], ["Sc", 0.6073, 0.2531, 0.5215], ["N", 0.0184, 0.3823, 0.7278], ["Sc", 0.3626, 0.2686, 0.5754], ["O", 0.6813, 0.9763, 0.286], ["Sc", 0.1143, 0.4475, 0.4002], ["Sc", 0.3239, 0.5664, 0.3027], ["Sc", 0.8876, 0.4788, 0.729], ["O", 0.076, 0.2957, 0.8324], ["Sc", 0.1589, 0.3817, 0.6633], ["N", 0.8816, 0.6814, 0.878], ["Sc", 0.9143, 0.8615, 0.7283], ["Sc", 0.6874, 0.5803, 0.6262], ["Sc", 0.6529, 0.82, 0.33], ["N", 0.2185, 0.7076, 0.7673], ["O", 0.9737, 0.6138, 0.6476], ["O", 0.9571, 0.5036, 0.8244], ["Sc", 0.4731, 0.5818, 0.8646], ["O", 0.4639, 0.0364, 0.3482], ["Sc", 0.6006, 0.5255, 0.506], ["Sc", 0.2038, 0.5064, 0.7811], ["O", 0.7328, 0.2639, 0.8715], ["Sc", 0.2721, 0.0907, 0.6986], ["O", 0.4512, 0.1867, 0.8437], ["Sc", 0.983, 0.6292, 0.3542], ["O", 0.3841, 0.6631, 0.2288], ["O", 0.8283, 0.9477, 0.5855], ["O", 0.4312, 0.8019, 0.6178], ["O", 0.2596, 0.1998, 0.7714], ["O", 0.9632, 0.938, 0.4578], ["O", 0.1342, 0.8368, 0.3084], ["Sc", 0.3733, 0.9505, 0.5911], ["Sc", 0.0533, 0.716, 0.8226], ["Sc", 0.029, 0.0761, 0.62], ["O", 0.5695, 0.6029, 0.304], ["O", 0.6545, 0.4124, 0.4578], ["Sc", 0.5003, 0.5899, 0.7106], ["Sc", 0.9178, 0.1018, 0.4172], ["Sc", 0.9032, 0.3021, 0.8262], ["O", 0.7824, 0.6873, 0.5492], ["O", 0.9952, 0.5285, 0.4271], ["Sc", 0.8038, 0.3637, 0.4259], ["O", 0.9969, 0.5959, 0.5377], ["O", 0.9738, 0.0806, 0.7058], ["Sc", 0.2577, 0.0417, 0.8343], ["Sc", 0.6705, 0.9145, 0.7939], ["Sc", 0.9993, 0.7511, 0.5784], ["O", 0.3082, 0.5621, 0.699], ["O", 0.6932, 0.9539, 0.396], ["O", 0.133, 0.9309, 0.7627], ["O", 0.5545, 0.7726, 0.5102], ["O", 0.7877, 0.3353, 0.6627], ["Sc", 0.6736, 0.0958, 0.3444], ["O", 0.1721, 0.4821, 0.5895], ["Sc", 0.1121, 0.7734, 0.7022], ["Sc", 0.1548, 0.6997, 0.4788], ["O", 0.7929, 0.047, 0.4926], ["O", 0.93, 0.6804, 0.751], ["Sc", 0.4464, 0.1712, 0.4063], ["O", 0.4696, 0.1729, 0.7319], ["O", 0.5562, 0.7844, 0.8547], ["H", 0.1378, 0.8538, 0.268], ["H", 0.5846, 0.5839, 0.2653], ["H", 0.4568, 0.759, 0.2234], ["H", 0.1088, 0.2788, 0.2742], ["H", 0.8357, 0.7398, 0.8684], ["H", 0.1933, 0.5131, 0.889], ["H", 0.9313, 0.7207, 0.9156], ["H", 0.1084, 0.1238, 0.9008]]}, "definitions": "The barrier for holes is the channel's valence edge less the insulator's, and that for electrons is the insulator's conduction edge less the channel's. By our own rule, the glass's valence edge passes over one filled level for every 20 anions, which in oxides usually puts it 0.2 to 0.7 eV under the highest, and with nitrogen can put it further. Its conduction edge passes over up to as many empty levels that are spread over fewer than ten atoms.", "run_times": ["r²SCAN and HSE06 on the channel in our DFT code, 2 runs (3 to 12 atoms): 8 to 30 s each on 16 vCPUs (AMD EPYC, Intel Xeon).", "melt, quench and vibrations of the glass with PET-MAD, 6 runs (107 atoms): 2,250 to 2,379 s each on 4 vCPUs (AMD EPYC).", "r²SCAN relaxation of the glass in our DFT code, 6 runs (107 atoms): 133 to 619 s each on 16 vCPUs (AMD EPYC, Intel Xeon).", "levels of the glass in our DFT code, once with HSE06 and twice with dielectric-dependent PBE0, 6 runs (107 atoms): 190 to 621 s each on 16 vCPUs (AMD EPYC, Intel Xeon).", "melt and quench of the film with PET-MAD, 16 runs (131 atoms): 972 to 2,315 s each on 4 vCPUs (AMD EPYC, Intel Xeon).", "relaxation of the sheet on the film with PET-MAD and D3, 16 runs (167 atoms): 292 to 710 s each on 4 vCPUs (AMD EPYC, Intel Xeon).", "r²SCAN+rVV10 relaxation of the stack in our DFT code, 16 runs (167 atoms): 60 to 296 s each on 16 vCPUs (AMD EPYC, Intel Xeon)."]}